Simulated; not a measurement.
{"formula": "Bi2PdIrO8", "space_group": "P2/m", "property": "magnetic moments under pressure", "method": {"name": "r²SCAN, from cells of slightly less and more volume with the shape and atoms relaxed, at 0 K", "program": "dft", "known_error": "In our tests of r²SCAN on three strongly magnetic metals, the net moment's fall with pressure was within 12% of the measured one in two of them, but three times too small in YFe₂, and in 29 crystals whose d ln m/d ln V was 1 or more, another meta-GGA found no magnetic order in half, and typically differed by a factor of two in the rest."}, "notes": ["The values leave out spin–orbit coupling.", "The remaining notes are on the crystal's structure and ground state.", "Without a U, r²SCAN can turn an insulating oxide or halide with moments into a metal.", "The magnetic orders were compared without spin–orbit coupling, which is strong on Ir, and can change which is lowest.", "r²SCAN can give a metal moments that are too large, or that the real one lacks, and can choose the wrong order."], "structure": {"cell": {"a": 4.852, "b": 6.651, "c": 4.885, "beta": 90.67}, "sites": [["Bi", "2i", 0, 0.2473, 0], ["Pd", "1g", 0.5, 0, 0.5], ["Ir", "1h", 0.5, 0.5, 0.5], ["O", "2m", 0.2145, 0, 0.201], ["O", "2n", 0.2343, 0.5, 0.2135], ["O", "4o", 0.3179, 0.2575, 0.6647]], "relaxed_in": "r²SCAN", "starting_structure": "a calculated one from the Alexandria database"}, "values": {"log_moment_slope_with_log_volume": null, "hydrostatic_bulk_modulus_GPa": null}, "ground_state": {"method": "r²SCAN", "program": "dft", "energy_above_hull_meV_per_atom": 118, "magnetic_order": "antiferromagnetic"}, "notes_on_the_results": {"notes": ["Under pressure the structure rearranges, with atoms moving by up to 0.12 Å, so the numbers that follow may be far off, and don't count as results. With 2% less and more volume (steps of 0.02 in ln V), and the shape and atoms relaxed, in the same magnetic order, the pressure changes by +2.07 and −2.66 GPa, which is a bulk modulus of 118 GPa. Each 1% of volume changes a by 0.65%, b by 0.12% and c by 0.23%, and the angles too. The integral of the spin density's size, which is 0.13 μB per atom, changes by −5.85% when squeezed and by +1.95% when stretched. Those make no single slope, as where the spin state changes. The squeezed side alone gives a d ln m/d ln V of 2.93 and the stretched side 0.97, and neither counts as a result."]}, "run_times": {"this_property": ["r²SCAN relaxation in a fixed cell, 9 runs (24 atoms, 288 k-points, spin-polarised): from 32 s (1 step) to 6.1 min (5 steps) on 16 vCPUs, summing to 29 min."]}}